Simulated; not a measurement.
{"title": "On bare β-Ga₂O₃(010), one Ga atom takes 2 OCH₃", "sort": "removal by an acid", "process": "A model of a step in thermal atomic layer etching. Materials and reagents are varied systematically, so this pair needn't be a known or workable etch.", "surface": "bare β-Ga₂O₃(010). The reacting atom is one of the top Ga atoms, chosen for its low coordination. It starts with 3 O as neighbours.", "notation": "Each energy is that of its equation's right side less the left, so it's negative where energy is released. What isn't in square brackets is a gas.", "series": [{"series": "On oxides, a metal atom takes 2 OCH₃", "what_changes": "the surface", "here": "bare β-Ga₂O₃(010)"}, {"series": "On bare β-Ga₂O₃(010), one Ga atom takes 2 of an anionic ligand", "what_changes": "the ligand", "here": "OCH₃"}, {"series": "On bare β-Ga₂O₃(010), one Ga atom takes one OCH₃ after another", "what_changes": "their number", "here": 2}], "method": {"slab": "The slab was cut from the bulk crystal, with 6 planes, of which the lowest 2 are held. Its back is bare and relaxed. For this record DFT relaxed all but the 40 held atoms of the slab's 120 (Ga₄₈O₇₂), in a periodic cell of 11.59 by 12.21 Å at 104° (1.37 nm²) that is 27.5 Å high.", "dft": "Plane-wave PAW DFT in our DFT code, with a cutoff of 570 eV (around which the plane waves fade out), the Γ point alone, Gaussian smearing of 0.02 eV and a dipole correction. Each gas is one molecule in a box, at the same cutoff. Structures were converged on r²SCAN+rVV10's own forces, to 0.03 eV/Å unless a doubt says otherwise, by our optimiser, in which a learned potential only chooses the next point. Each energy is then a single point with a search for lower electronic states, magnetic ones included. The values in HSE06-D3(BJ), rev-vdW-DF2, RPBE and ωB97M-V are such single points on r²SCAN+rVV10's structures, and not those methods' own minima or saddles. RPBE has no dispersion term, so can put a state that dispersion binds, as it does a large adsorbed molecule, far too high.", "search": "Each changed surface was searched with the potential PET-MAD-S 1.6, learned from r²SCAN without spin, with D3(BJ) added, in 432 to 528 relaxations from random starts, short hot dynamics, ligands placed anew, hops of anions and hops of protons. Only forms in which every ligand is whole and bonded to the reacting atom, and no other metal atom has moved by over 1.6 Å, were counted. Those counts include a deeper search, from new starts and with more moves of anions, for the surface with 1 OCH₃ on its Ga atom and 1 H on its O atoms and the surface with 2 OCH₃ on its Ga atom and 2 H on its O atoms. More starts were then made from these states' forms and their relatives' (with other ligands, or more or fewer, on this slab or a like one), and most were first relaxed and ranked with a second learned potential. Such a start led DFT to the given form of [the surface with 1 OCH₃ on its Ga atom and 1 H on its O atoms]. This record's counts and times leave out that ranking, and the starts that weren't kept. Molecules' shapes and spins were searched with the learned potential OrbMol-v2. DFT relaxed the lowest one or few of each, and its own lowest is given. A lower form may exist."}, "known_errors": ["This sort missed our check against whether acetylacetone etches oxide powders continuously, a little or not at all, which tests only an order. Over 9 cases, the energy of an atom's whole removal from one flat face in r²SCAN+rVV10 put 7 of 20 like pairs (35%) in the measured order, where the mark was 75% and chance gives 50%. So these energies alone don't tell which oxides an acid etches. No other acid was tested. Split afterwards, 4 of 6 pairs of one valence were right, but only 3 of the other 14. The likely reason is that these energies lack the entropy of the gas that is used up, and so favour a metal that takes more ligands.", "A search with twice the effort and another seed led DFT to a form of one of the changed surfaces over 0.1 eV lower in 11 of 46 repeated cases (by up to 1.33 eV). Those repeats were made without any deeper search. On halides, slabs with 1.5 to 2.1 times the atoms changed 12 cases' energies by 0.076 eV on average (2.1% of their mean size), and by at most 0.22. VASP, on the same structures and where it found the same total moments, changed 26 cases' energies by 0.035 eV on average (1.3% of their mean size), and by at most 0.18. A finer k-mesh changed 24 cases' energies by 0.007 eV on average (0.2% of their mean size), and by at most 0.08.", "With two or more ligands on the atom, one search alone can miss a far lower form. ", "Molecules and crystals passed our check of the changes between like cases, against measured or tabulated enthalpies, which include the vibrations that these energies lack. r²SCAN+rVV10's mean errors, with their shares of the enthalpies' mean size, were 0.17 eV (5%) for 19 sublimations of halides, 0.10 eV (9%) for 13 gaseous dimers and adducts, 0.31 eV (33%) for 9 gas reactions that each exchange two to four F for Cl (half of it from InF₃ alone) and 0.33 eV (35%) for 4 reactions that form gaseous acetylacetonates. In the first two groups its values mostly lie above the enthalpies. On r²SCAN+rVV10's structures the four shares were 4, 8, 50 and 52% in HSE06-D3(BJ); 11, 10, 39 and 46% in rev-vdW-DF2; 43, 42, 41 and 53% in RPBE; 4, 5, 35 and 24% in ωB97M-V.", "Energies are electronic ones, extrapolated to no smearing, with no zero-point, thermal or entropy terms and no spin–orbit coupling. They hold for this slab and coverage, and the slab's size wasn't varied for this case.", "These are differences between minima. No barrier was calculated, nor any decomposition of the ligands, and each gas is the one written molecule, though some would condense or form larger ones."], "values": [{"quantity": "energy to take up the last ligand from its acid", "definition": "[the surface with 1 OCH₃ on its Ga atom and 1 H on its O atoms] + CH₃OH → [the surface with 2 OCH₃ on its Ga atom and 2 H on its O atoms]", "eV": {"r²SCAN+rVV10": -2.68, "HSE06-D3(BJ)": -2.49, "rev-vdW-DF2": -2.24, "RPBE": -1.06, "ωB97M-V": -2.73}, "agreement": "The 4 methods with dispersion agree on the sign, and span 0.49 eV, or 18% of r²SCAN+rVV10's value. RPBE, without dispersion, has the same sign as r²SCAN+rVV10."}], "notes": ["With 1 OCH₃, 1 of the surface's own O has changed site. That state's energy includes this, on which the methods can differ much.", "With 2 OCH₃, 1 of the surface's own O has changed site. That state's energy includes this, on which the methods can differ much."], "states": {"about": "All of these are r²SCAN+rVV10's, unless a key names another method. An atom's number is its place in the cell, and a bonded neighbour is any atom within about 1.3 times the sum of the covalent radii. A slab's gap and edges are those of the whole thin slab at its k-points, surface states and underside included, so they aren't the material's own. The dipole is the whole cell's, and is positive where its positive end is on top. Numbers differ from state to state. Positions are those of the reacting atom, its ligands and their bonded neighbours, or of the atoms around a vacancy, with the vacuum along +z.", "each": [{"state": "the starting surface", "formula": "Ga₄₈O₇₂", "bonded_neighbours_Å": {"Ga104": "O111 1.73, O116 1.79, O98 1.83"}, "bonds_that_tie_it_to_the_surface_Å": {"Ga104": [1.73, 1.79, 1.83]}, "bader_charges_e": {"Ga104": 1.85}, "gap_eV": {"r²SCAN+rVV10": 1.92, "HSE06-D3(BJ)": 3.11}, "band_edges_from_the_vacuum_eV": {"r²SCAN+rVV10": {"highest_filled": -6.41, "lowest_empty": -4.48}, "HSE06-D3(BJ)": {"highest_filled": -7.19, "lowest_empty": -4.08}}, "dipole_e_Å": 0.0, "positions_Å": "O98 4.44 11.78 12.22; Ga104 4.29 10.41 13.43; O111 2.68 9.92 13.80; O116 5.84 9.57 13.76"}, {"state": "the surface with 1 OCH₃ on its Ga atom and 1 H on its O atoms", "formula": "Ga₄₈CH₄O₇₃", "other_starts_relaxed_by_dft_lie_higher_by_eV": [0.1, 0.1, 0.19, 0.33], "bonded_neighbours_Å": {"Ga104": "O111 1.78, O116 1.88, O98 1.88, O122 1.90", "H121": "O117 1.04"}, "bonds_that_tie_it_to_the_surface_Å": {"Ga104": [1.78, 1.88, 1.88]}, "ligands'_bonds_to_metal_atoms_Å": ["OCH₃: O122–Ga102 1.95, O122–Ga104 1.90"], "rise_from_its_starting_place_Å": 0.36, "bader_charges_e": {"Ga104": 1.94, "O122": -1.2, "sum over the ligands": -0.61}, "gap_eV": {"r²SCAN+rVV10": 1.94, "HSE06-D3(BJ)": 3.13}, "dipole_e_Å": 0.1}, {"state": "the surface with 2 OCH₃ on its Ga atom and 2 H on its O atoms", "formula": "Ga₄₈C₂H₈O₇₄", "other_starts_relaxed_by_dft_lie_higher_by_eV": [0.03, 0.27, 1.03, 1.09, 1.17, 1.31], "bonded_neighbours_Å": {"Ga104": "O116 1.82, O98 1.82, O122 1.88, O128 1.93", "H121": "O111 0.97", "H127": "O120 1.05"}, "bonds_that_tie_it_to_the_surface_Å": {"Ga104": [1.82, 1.82]}, "ligands'_bonds_to_metal_atoms_Å": ["OCH₃: O122–Ga85 2.12, O122–Ga104 1.88", "OCH₃: O128–Ga102 1.95, O128–Ga104 1.93"], "rise_from_its_starting_place_Å": 0.28, "bader_charges_e": {"Ga104": 1.96, "O122": -1.22, "O128": -1.2, "sum over the ligands": -1.29}, "gap_eV": {"r²SCAN+rVV10": 1.91, "HSE06-D3(BJ)": 3.09}, "band_edges_from_the_vacuum_eV": {"r²SCAN+rVV10": {"highest_filled": -5.42, "lowest_empty": -3.51}, "HSE06-D3(BJ)": {"highest_filled": -6.19, "lowest_empty": -3.1}}, "dipole_e_Å": 0.74, "positions_Å": "Ga85 1.61 9.97 12.29; O98 4.39 11.85 12.25; Ga102 6.97 12.94 13.74; Ga104 4.74 10.84 13.71; O111 -0.13 11.91 14.88; O116 5.98 9.51 13.77; O120 8.47 5.80 13.76; H121 -0.67 12.66 15.18; O122 3.01 10.10 13.88; C123 2.80 9.24 15.02; H124 1.86 9.50 15.51; H125 2.78 8.19 14.73; H126 3.62 9.37 15.74; H127 7.44 5.91 13.93; O128 5.85 11.87 14.91; C129 6.45 11.20 16.04; H130 6.84 11.97 16.70; H131 5.69 10.62 16.57; H132 7.25 10.53 15.71"}, {"state": "CH₃OH", "formula": "CH₄O", "bonded_neighbours_Å": {"H1": "O2 0.96"}, "bader_charges_e": {"H1": 0.56, "O2": -1.11}}]}, "run_times": ["r²SCAN+rVV10 relaxation in our DFT code, with the learned potential PET-MAD choosing the steps, 13 runs (120 to 132 atoms): 46 to 147 s each on 16 vCPUs (AMD EPYC, AMD EPYC 9755, Intel Xeon).", "r²SCAN+rVV10 single point in our DFT code, with a search for lower electronic states, 13 runs (120 to 132 atoms): 66 to 182 s each on 16 vCPUs (AMD EPYC, AMD EPYC 9755, Intel Xeon).", "search for low forms with the learned potential PET-MAD and D3(BJ), 6 runs (122 to 132 atoms): 1,211 to 3,178 s each on 16 vCPUs (AMD EPYC, Intel Xeon).", "search for low forms with the learned potential PET-MAD and D3(BJ) (120 atoms): 2,287 s on 32 vCPUs (AMD EPYC).", "rev-vdW-DF2 single point in our DFT code, with a search for lower electronic states, 3 runs (120 to 132 atoms): 42 to 400 s each on 16 vCPUs (AMD EPYC, AMD EPYC 9755, Intel Xeon).", "RPBE single point in our DFT code, with a search for lower electronic states, 3 runs (120 to 132 atoms): 30 to 71 s each on 16 vCPUs (AMD EPYC, AMD EPYC 9755).", "HSE06-D3(BJ) single point in our DFT code, with a search for lower electronic states (120 atoms): 12 s on one H200.", "ωB97M-V single point in our DFT code, with a search for lower electronic states (120 atoms): 27 s on one H200.", "HSE06-D3(BJ) single point in our DFT code, with a search for lower electronic states (126 atoms): 19 s on one H100.", "ωB97M-V single point in our DFT code, with a search for lower electronic states (126 atoms): 34 s on one H100.", "HSE06-D3(BJ) single point in our DFT code, with a search for lower electronic states (132 atoms): 778 s on 16 vCPUs (Intel Xeon).", "ωB97M-V single point in our DFT code, with a search for lower electronic states (132 atoms): 1,565 s on 16 vCPUs (Intel Xeon).", "search for a molecule's low forms with the learned potential OrbMol-v2 (6 atoms): 9 s on 8 vCPUs (Intel Xeon).", "r²SCAN+rVV10 relaxation of a molecule in our DFT code, with the learned potential OrbMol-v2 choosing the steps (6 atoms): 14 s on 16 vCPUs (AMD EPYC).", "r²SCAN+rVV10 single point of a molecule in our DFT code, with a search for lower electronic states (6 atoms): 38 s on 8 vCPUs (AMD EPYC).", "rev-vdW-DF2 single point of a molecule in our DFT code, with a search for lower electronic states (6 atoms): 20 s on 8 vCPUs (AMD EPYC).", "RPBE single point of a molecule in our DFT code, with a search for lower electronic states (6 atoms): 15 s on 8 vCPUs (AMD EPYC).", "HSE06-D3(BJ) single point of a molecule in our DFT code, with a search for lower electronic states (6 atoms): 24 s on 8 vCPUs (AMD EPYC).", "ωB97M-V single point of a molecule in our DFT code, with a search for lower electronic states (6 atoms): 80 s on 8 vCPUs (AMD EPYC)."]}